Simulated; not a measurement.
{"formula": "KNaCeBr6", "space_group": "P4_2nm", "property": "relaxed structure and formation energy", "method": {"name": "r²SCAN+rVV10", "program": "dft", "known_error": "On compounds with a large volume per atom in our tests, it missed measured formation enthalpies by 0.06 eV per atom and volumes by 1.7% on average. Its competing phases and elements may have used any of our builds. Put on one zero, their energies agreed within 0.13 meV per atom in nine of ten, but about one magnetic run in fifty ended in another state."}, "notes": ["A learned potential took the relaxation's first steps, and DFT finished it. No distortion of lower symmetry was looked for, except any that an order of spins or orbitals brings, so the crystal may be unstable against one.", "The hull is built from a list of measured and predicted phases of these elements, in the same method. Most of those were relaxed by a learned potential and then loosely by DFT, which in a few left the potential's cell as it was.", "A label such as Br1 counts that element's sites, in the structure's order.", "The formation energy is relative to bcc K, bcc Na, fcc Ce and solid Br₂.", "Our list of phases has no other structure of this formula, so none was compared.", "r²SCAN leaves the 4f electron of trivalent Ce at the Fermi level, which can make an insulator a metal. A partly filled 4f shell has several states in r²SCAN, and a calculation can end in one that is up to 0.1 eV per atom above the lowest.", "The gap of a halide in r²SCAN+rVV10 is typically 25 to 35% too narrow, by our tests."], "caution": "Some of these results are doubtful; see the notes after them.", "structure": {"cell": {"a": 7.007, "c": 13.28}, "sites": [["K", "2a", 0, 0, 0], ["Na", "2a", 0, 0, 0.3315], ["Ce", "2a", 0, 0, 0.6647], ["Br", "4c", 0.1839, 0.1839, 0.5056], ["Br", "4c", 0.2027, 0.2027, 0.81], ["Br", "4c", 0.2194, 0.2194, 0.1769]], "relaxed_in": "r²SCAN+rVV10", "before_relaxation": {"source": "a calculated one from the Alexandria database", "space_group": "P4_2nm", "cell": {"a": 7.184, "c": 13.608}, "sites": [["K", "2a", 0, 0, 0], ["Na", "2a", 0, 0, 0.3319], ["Ce", "2a", 0, 0, 0.6645], ["Br", "4c", 0.1809, 0.1809, 0.5082], ["Br", "4c", 0.1993, 0.1993, 0.8067], ["Br", "4c", 0.224, 0.224, 0.1763]]}}, "values": {"formation_energy_eV_per_atom": -1.796, "energy_above_hull_meV_per_atom": 41, "cohesive_energy_eV_per_atom": 3.5, "band_gap_eV": 1.17, "gap_is_direct": true, "least_direct_gap_eV": 1.17, "density_g_per_cm3": 3.47, "volume_Å3_per_atom": 36.22, "magnetic_order": "none", "dimensions_of_bonding": 3, "is_polar": true, "nearest_neighbours_Å": {"Ce–Br": 2.78, "Na–Br": 2.94, "K–Br": 3.13}, "neighbours": {"K": "6 Br (2 at 3.13, 2 at 3.20 and 2 at 3.23 Å) [KBr₆ octahedron, angles 77 to 99°]", "Na": "6 Br (2 at 2.94, 2 at 2.96 and 2 at 2.99 Å) [NaBr₆ octahedron, angles 77 to 95°]", "Ce": "6 Br (2 at 2.78 and 4 at 2.79 Å) [CeBr₆ octahedron, angles 82 to 93°]", "Br1": "1 Ce at 2.79 Å, 1 Na at 2.94 Å and 1 K at 3.13 Å", "Br2": "1 Ce at 2.78 Å, 1 Na at 2.96 Å and 1 K at 3.23 Å", "Br3": "1 Ce at 2.79 Å, 1 Na at 2.99 Å and 1 K at 3.20 Å"}, "lowest_mixture_of_other_formulas": [{"formula": "K2CeBr6", "space_group": "P2_1/c", "share_of_atoms": 0.5, "formation_energy_eV_per_atom": -1.9, "structure_is_from": "Alexandria"}, {"formula": "CeBr4", "space_group": "I4_1/a", "share_of_atoms": 0.278, "formation_energy_eV_per_atom": -1.754, "structure_is_by_analogy": true}, {"formula": "NaBr", "space_group": "Fm-3m", "share_of_atoms": 0.222, "formation_energy_eV_per_atom": -1.8, "structure_is_from": "the Materials Project"}], "energy_above_that_mixture_meV_per_atom": 41}, "notes_on_the_results": {"notes": ["Through its 6 Br, Na shares an edge with 1 Ce, and corners with 4 Ce. Through its 6 Br, Ce shares an edge with 1 Na, and corners with 4 Na. That count leaves out K.", "No moments survive from a start with parallel spins.", "The band gap is direct, at Γ. The conduction bands are as low at M, to within 0.01 eV.", "Its Ce comes out tetravalent, with no moment, which is doubtful in a compound without N, O, F or Cl: in our tests Ce was trivalent in all 30 such compounds that had a gap and a measured structure, though most of their formulas ask for that. So the real crystal, if it exists, may have moments on Ce, and then a narrower gap or none, whatever the method's usual error."]}, "run_times": {"relaxation_and_ground_state": ["The learned potential PET-MAD, first guess at the structure, which DFT may not use (18 atoms): 9 s on 4 vCPUs (Intel Xeon).", "r²SCAN+rVV10 single point (18 atoms, 16 k-points, spin-polarised): 39 s on 4 vCPUs (Intel Xeon).", "r²SCAN+rVV10 relaxation, 2 runs (18 atoms): 10 s (16 k-points, 5 steps) and 13 s (64 k-points, 2 steps) on 16 vCPUs.", "r²SCAN+rVV10 single point with band energies, 2 runs (18 atoms, 16 k-points): 9 s (bands at 30 k-points) and 11 s (bands at 12 k-points) on 16 vCPUs.", "Together these used 15 vCPU-minutes."]}}